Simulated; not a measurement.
{"formula": "LaAu2InSn", "space_group": "P4/nmm", "property": "band gap", "method": {"name": "HSE06, without phonons or spin–orbit coupling", "program": "dft", "known_error": "In our tests HSE06 closed several narrow gaps, of up to 0.3 eV, and an optical one of 0.75 eV. A zero can also be false where the real crystal has a lower symmetry."}, "values": {"band_gap_eV": 0.0, "band_gap_with_spin_orbit_eV": null}, "structure": {"origin_choice": 2, "cell": {"a": 4.612, "c": 11.358}, "sites": [["La", "2c", 0.25, 0.25, 0.2366], ["Au", "2a", 0.75, 0.25, 0], ["Au", "2c", 0.25, 0.25, 0.6357], ["In", "2b", 0.75, 0.25, 0.5], ["Sn", "2c", 0.25, 0.25, 0.8676]], "relaxed_in": "r²SCAN", "starting_structure": "a guess, made by putting other elements into a known structure and scaling its cell"}, "ground_state": {"method": "r²SCAN", "program": "dft", "energy_above_hull_meV_per_atom": 0, "band_gap_eV": 0.0, "band_gap_with_spin_orbit_eV": 0.0, "magnetic_order": "none"}, "notes_on_the_results": {"notes": ["HSE06 with spin–orbit coupling wasn't run, since so plain a metal would have no gap with it either."]}, "run_times": {"this_property": ["HSE06 single point with band energies (10 atoms, 64 k-points, bands at 6 k-points): 3.2 min on 16 vCPUs (AMD EPYC)."]}}